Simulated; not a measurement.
{"formula": "CeU2O7", "space_group": "C2/m", "property": "band gap", "method": {"name": "HSE06, without phonons or spin–orbit coupling", "program": "dft", "known_error": "We have no test on such magnets, and in our tests on four magnetic dioxides of actinides HSE06 missed the measured gap by 0.3 eV on average."}, "notes": ["Whether the gap is direct is judged in the zone of the magnetic cell, which is twice as large as the crystal's primitive cell and folds its bands.", "HSE06 with spin–orbit coupling isn't set up here for magnets.", "Spin–orbit coupling, which is left out, splits a partly filled f shell, and may change this gap markedly.", "The remaining notes are on the crystal's structure and ground state.", "The ground state's moments on uranium are the spins alone, without the orbital moments that spin–orbit coupling brings. The real moments on uranium, and their order, may be quite different, or they may vanish.", "An order of f orbitals can distort a crystal far more here than it really does.", "The ground state's two gaps alone don't show whether spin–orbit coupling has inverted the bands.", "r²SCAN+U can choose the wrong magnetic order, or give one to a crystal that really has none."], "structure": {"cell": {"a": 6.521, "b": 3.995, "c": 10.594, "beta": 103.73}, "sites": [["Ce", "2a", 0, 0, 0], ["U", "4i", 0.4407, 0, 0.2994], ["O", "2d", 0, 0.5, 0.5], ["O", "4i", 0.0802, 0, 0.2221], ["O", "4i", 0.2205, 0, 0.6672], ["O", "4i", 0.3638, 0, 0.0785]], "relaxed_in": "r²SCAN+U (U = 1 eV on Ce and 1 eV on uranium)", "starting_structure": "a calculated one from the Alexandria database"}, "values": {"band_gap_eV": 1.77, "gap_type": "direct", "least_direct_gap_eV": 1.77, "band_gap_with_spin_orbit_eV": null, "sizes_of_the_largest_moments_within_atomic_spheres_μB": {"U": 0.85}}, "ground_state": {"method": "r²SCAN+U", "program": "dft", "energy_above_hull_meV_per_atom": 62, "band_gap_eV": 0.46, "band_gap_with_spin_orbit_eV": 0.28, "magnetic_order": "antiferromagnetic"}, "notes_on_the_results": {"notes": ["The remaining notes are on the crystal's structure and ground state.", "The crystal's relaxation began in space group R-3m with 10 atoms in the primitive cell, and didn't keep that symmetry."]}, "run_times": {"this_property": ["HSE06 single point with band energies, 2 runs (20 atoms, 30 k-points, bands at 6 k-points, spin-polarised): 7.0 to 20 min each on 16 vCPUs (Intel Xeon).", "PBEsol+U single point, 2 runs (20 atoms, 12 k-points, spin-polarised): 35 to 89 s each on 4 vCPUs (Intel Xeon).", "PBEsol+U search for the lowest filling of the orbitals (20 atoms, 12 k-points, spin-polarised, light settings): 3.5 min on 4 vCPUs (Intel Xeon).", "Together these used 7.5 vCPU-hours."]}}